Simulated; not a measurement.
{"material": "amorphous SiO₂/largely crystalline HfO₂ with an oxide layer of 75% Sr and 25% In", "family": "dipole layers between amorphous silica and largely crystalline hafnia", "design": {"dopant": "Sr", "codopant": "In", "share": 25}, "added_cations_1e14_per_cm2": {"In": 1.81, "Sr": 5.44}, "method": "Learned potentials made this structure. NEP89 quenched the two films, and PET-MAD relaxed them, and then, with every mass set to 25 u, melted the middle of the stack at 5000 K, held it at 3200 K for 4.5 ps, cooled it to 1400 K in 9 ps and then to 100 K, and relaxed it. r²SCAN at 500 eV (PAW, Γ point, dipole correction) then relaxed it for up to 12 steps, towards 0.12 eV/Å. Atoms tagged 0 stayed where the potentials put them, and those tagged 2 moved as one body. The undoped stacks' and crystalline oxides' values were calculated beforehand in the DFT code, with the same PAW files. A threshold shift is the vacuum step of a blank, which is the same stack with a layer of HfO₂, less this stack's.", "check_against_measurements": "This method missed its check: for six elements, differences between mean shifts were 0.32 V off, where 0.25 was allowed and predicting no change gives 0.44. That supports a large change's direction, and not its size. The other quantities are unchecked. No measured shift was compared for In. Measured with Sr alone, in other stacks: the most negative of five caps of unknown dose (Kirsch et al., Applied Physics Letters, 2008), whose shifts were 0.25 to 0.6 V in size (Sivasubramani et al., VLSI Symposium 2007).", "limits": "There is no silicon channel, gate metal or fixed charge, and the layer was put at the interface by hand. The potentials have no explicit long-range electrostatics. PET-MAD's energies favour large dipoles more than r²SCAN's do, so it probably exaggerates differences between layers. The slab's free faces can set its gap. The melt's height is fixed by an assumed volume for each oxide, which the added thickness mostly repeats.", "note": "This is one small glass. Its step scatters from glass to glass by 0.6 to 1.2 V, depending on the layer, so only the mean of many is a prediction. A state's shares are as the DFT code divides it among the atoms, and another division would give other shares.", "zero_of_the_shifts": "The blank only adds HfO₂ to HfO₂, which should shift nothing, yet its vacuum step lies 0.26 ± 0.05 V from that of the stack with no layer, for an unknown cause. So the zero of these shifts is unsure by about that much, and those from the blank were mostly more negative than the measured ones.", "threshold_shift_of_all_cells_V": {"mean": -1.067, "standard_error": 0.08, "cells": 127, "mean_from_the_stack_with_no_layer": -0.805}, "r2SCAN": {"vacuum_step_hafnia_less_silica_eV": -0.006, "slab_gap_eV": 3.408, "highest_filled_state_shares": {"O": 0.95, "Si": 0.0, "Hf": 0.01, "Sr": 0.01, "In": 0.03}, "lowest_empty_state_shares": {"O": 0.63, "Si": 0.07, "Hf": 0.01, "Sr": 0.07, "In": 0.22}, "threshold_shift_V": -0.91, "largest_force_left_eV_per_angstrom": 0.647, "dopants": {"In": {"effective_coordination_number": 3.97, "oxygen_bond_angstrom": 2.092, "share_of_its_oxygens_on_Si": 0.57, "share_of_its_oxygens_on_Hf": 0.0}, "Sr": {"effective_coordination_number": 5.83, "oxygen_bond_angstrom": 2.561, "share_of_its_oxygens_on_Si": 0.57, "share_of_its_oxygens_on_Hf": 0.5}}, "Si_O_Si_bridges": 44, "oxygens_on_one_Si": 10, "O_O_bonds": 0}, "structure_from_the_learned_potentials": {"cell_angstrom": [10.5, 10.5, 29.0], "elements": "O O O O O O O O O O Si O O Si O Si O Si Si Si O O Si O Si Si O O O O O O O O O Si Si Si Si O O O O Si Si Si Si O O O O O O Si O Si Si Si O Si Si O O O Si O O O O O O O O O Hf O O Hf O O O O Hf Hf O Hf Hf O O O O O O O Hf Hf Hf O O O Hf O O O O Hf O O O O O Hf Hf O O O O Hf O O O Hf Hf O O Hf Hf O O O Hf O Hf O O Hf Hf O Hf O Hf O O O Sr In O Sr In Sr O Sr O O O O O O Sr Sr O", "tags": "11111101011001100110110011000111111010000000110010101101010001010100000021221212222211112112111112211221111222121222221121212211222221111121221111111111111111111", "positions_angstrom": [[9.353, 6.491, 16.351], [2.49, 7.146, 12.256], [8.324, 10.131, 10.304], [0.394, 1.03, 10.621], [1.963, 7.784, 14.762], [8.084, 5.179, 14.561], [4.453, 9.65, 6.788], [10.479, 9.092, 11.097], [8.537, 1.467, 6.34], [6.169, 8.299, 10.279], [1.402, 6.985, 13.524], [7.376, 3.233, 5.027], [0.946, 4.693, 7.028], [2.0, 4.04, 13.007], [5.875, 0.122, 10.652], [6.876, 3.673, 8.95], [5.668, 2.308, 6.552], [7.129, 9.339, 11.18], [0.644, 2.673, 10.312], [7.638, 4.477, 6.068], [9.681, 6.281, 11.0], [6.959, 2.125, 9.409], [7.037, 1.801, 5.812], [3.736, 7.984, 8.847], [9.048, 1.104, 15.289], [9.897, 10.216, 9.774], [4.227, 7.091, 6.441], [0.634, 2.072, 6.62], [2.06, 8.692, 6.922], [8.113, 8.146, 11.828], [1.134, 5.336, 13.585], [9.875, 3.679, 10.245], [7.562, 4.72, 10.005], [6.07, 2.658, 12.577], [10.45, 7.596, 13.112], [10.15, 5.696, 7.052], [9.652, 7.772, 11.701], [1.544, 3.213, 7.358], [5.978, 0.838, 9.199], [6.539, 0.26, 5.435], [0.088, 8.867, 8.754], [5.784, 6.479, 8.417], [7.687, 3.846, 7.566], [4.573, 2.698, 7.678], [3.894, 6.228, 12.396], [5.12, 7.282, 9.649], [0.469, 8.68, 7.172], [9.09, 5.178, 5.927], [4.531, 6.452, 10.904], [5.279, 3.87, 8.592], [6.636, 9.779, 12.826], [10.352, 9.984, 6.396], [1.398, 3.159, 11.718], [6.953, 9.331, 14.448], [9.738, 0.863, 8.527], [7.948, 6.51, 15.475], [5.798, 6.813, 6.81], [9.158, 5.123, 9.984], [4.536, 1.378, 8.633], [9.944, 0.983, 6.926], [3.575, 8.362, 7.258], [4.666, 6.618, 13.747], [6.461, 5.6, 5.981], [2.074, 3.035, 14.25], [6.073, 9.755, 6.651], [3.408, 4.672, 12.491], [9.519, 5.755, 8.545], [6.605, 8.215, 6.499], [3.15, 3.108, 7.017], [6.627, 10.364, 8.067], [1.504, 2.949, 8.945], [10.481, 7.232, 6.655], [4.59, 1.285, 22.156], [1.079, 10.251, 18.249], [1.088, 8.006, 23.546], [1.086, 9.26, 21.962], [0.955, 5.018, 18.149], [6.337, 5.421, 22.445], [6.352, 5.19, 20.323], [1.09, 6.534, 22.158], [6.336, 4.047, 23.916], [8.084, 9.262, 21.963], [9.838, 5.423, 22.445], [4.59, 2.754, 23.547], [8.076, 5.031, 18.32], [1.07, 3.763, 19.767], [9.947, 1.029, 18.544], [9.88, 5.158, 20.293], [8.087, 6.537, 22.155], [6.398, 2.703, 19.549], [2.797, 2.591, 20.216], [1.091, 4.009, 21.966], [4.642, 5.126, 18.389], [6.33, 10.324, 20.301], [2.817, 6.359, 18.429], [1.1, 8.927, 19.846], [2.786, 1.148, 18.758], [2.84, 1.607, 23.973], [2.837, 4.048, 23.924], [3.245, 0.188, 12.325], [7.976, 3.823, 19.905], [9.833, 1.608, 23.973], [2.84, 6.858, 23.973], [4.662, 7.654, 17.857], [3.217, 6.073, 16.393], [6.352, 6.411, 18.574], [1.015, 7.532, 18.199], [6.337, 9.298, 23.921], [8.088, 1.29, 22.147], [4.588, 6.537, 22.154], [4.291, 10.361, 18.24], [9.835, 0.172, 22.446], [4.585, 3.67, 19.77], [6.336, 6.856, 23.972], [9.838, 6.858, 23.971], [4.594, 9.261, 21.96], [4.585, 4.009, 21.964], [2.837, 0.172, 22.445], [2.784, 10.367, 20.356], [9.634, 2.645, 19.717], [1.087, 1.285, 22.162], [4.622, 9.122, 19.76], [4.589, 8.006, 23.545], [9.922, 10.427, 20.322], [2.838, 9.299, 23.914], [8.088, 2.756, 23.542], [4.631, 7.323, 15.745], [4.119, 2.508, 18.083], [8.088, 4.014, 21.96], [6.342, 1.605, 23.97], [8.087, 8.007, 23.547], [9.836, 4.05, 23.917], [6.34, 0.169, 22.445], [2.725, 5.136, 20.149], [1.155, 2.316, 18.21], [9.751, 6.418, 18.636], [8.015, 9.091, 19.822], [8.329, 10.334, 18.278], [1.088, 2.758, 23.55], [2.919, 7.869, 19.844], [2.839, 5.42, 22.45], [9.833, 9.299, 23.918], [9.838, 7.888, 20.077], [8.063, 7.596, 18.353], [2.432, 9.198, 10.711], [5.065, 0.976, 12.496], [9.02, 2.36, 14.243], [0.206, 8.628, 16.141], [7.106, 3.338, 14.185], [3.901, 3.741, 16.067], [6.452, 6.46, 16.258], [6.279, 1.181, 17.536], [10.345, 0.199, 15.031], [7.9, 8.004, 14.705], [9.122, 1.835, 16.758], [6.223, 7.85, 19.964], [7.688, 0.141, 15.126], [5.525, 9.101, 15.16], [1.128, 0.98, 13.191], [10.221, 4.123, 15.867], [5.974, 2.807, 15.746]]}, "structure_after_r2SCAN": {"cell_angstrom": [10.5, 10.5, 29.0], "elements": "O O O O O O O O O O Si O O Si O Si O Si Si Si O O Si O Si Si O O O O O O O O O Si Si Si Si O O O O Si Si Si Si O O O O O O Si O Si Si Si O Si Si O O O Si O O O O O O O O O Hf O O Hf O O O O Hf Hf O Hf Hf O O O O O O O Hf Hf Hf O O O Hf O O O O Hf O O O O O Hf Hf O O O O Hf O O O Hf Hf O O Hf Hf O O O Hf O Hf O O Hf Hf O Hf O Hf O O O Sr In O Sr In Sr O Sr O O O O O O Sr Sr O", "tags": "11111101011001100110110011000111111010000000110010101101010001010100000021221212222211112112111112211221111222121222221121212211222221111121221111111111111111111", "positions_angstrom": [[8.88, 5.936, 15.828], [2.308, 6.955, 11.987], [8.253, 10.067, 10.233], [0.319, 0.966, 10.572], [2.014, 7.689, 14.508], [7.603, 4.77, 13.999], [4.453, 9.65, 6.788], [10.419, 9.063, 11.088], [8.537, 1.467, 6.34], [6.058, 8.169, 10.308], [1.329, 6.856, 13.327], [7.376, 3.233, 5.027], [0.946, 4.693, 7.028], [1.787, 3.928, 12.901], [5.821, 0.036, 10.582], [6.876, 3.673, 8.95], [5.668, 2.308, 6.552], [6.996, 9.291, 11.101], [0.539, 2.598, 10.225], [7.638, 4.477, 6.068], [9.651, 6.238, 10.998], [6.998, 2.106, 9.329], [7.037, 1.801, 5.812], [3.736, 7.984, 8.847], [8.661, 0.777, 14.918], [9.836, 10.18, 9.762], [4.227, 7.091, 6.441], [0.634, 2.072, 6.62], [2.06, 8.692, 6.922], [8.052, 8.135, 11.759], [0.945, 5.255, 13.401], [9.783, 3.62, 10.127], [7.527, 4.742, 9.999], [5.773, 2.608, 11.816], [10.377, 7.56, 13.082], [10.15, 5.696, 7.052], [9.575, 7.75, 11.653], [1.544, 3.213, 7.358], [5.978, 0.838, 9.199], [6.539, 0.26, 5.435], [0.088, 8.867, 8.754], [5.784, 6.479, 8.417], [7.687, 3.846, 7.566], [4.573, 2.698, 7.678], [3.713, 6.023, 12.138], [5.04, 7.197, 9.62], [0.469, 8.68, 7.172], [9.09, 5.178, 5.927], [4.379, 6.192, 10.679], [5.279, 3.87, 8.592], [6.316, 9.527, 12.657], [10.352, 9.984, 6.396], [1.213, 3.066, 11.639], [6.607, 8.922, 14.187], [9.738, 0.863, 8.527], [7.429, 6.013, 15.023], [5.798, 6.813, 6.81], [9.123, 5.1, 9.963], [4.536, 1.378, 8.633], [9.944, 0.983, 6.926], [3.575, 8.362, 7.258], [4.505, 6.513, 13.41], [6.461, 5.6, 5.981], [1.761, 2.914, 14.131], [6.073, 9.755, 6.651], [3.226, 4.49, 12.397], [9.519, 5.755, 8.545], [6.605, 8.215, 6.499], [3.15, 3.108, 7.017], [6.627, 10.364, 8.067], [1.504, 2.949, 8.945], [10.481, 7.232, 6.655], [4.046, 0.666, 21.463], [0.545, 9.693, 17.591], [0.543, 7.387, 22.853], [0.541, 8.641, 21.27], [0.462, 4.475, 17.541], [5.792, 4.802, 21.753], [5.811, 4.534, 19.648], [0.546, 5.915, 21.465], [5.792, 3.428, 23.223], [7.54, 8.643, 21.27], [9.293, 4.804, 21.753], [4.045, 2.135, 22.855], [7.549, 4.462, 17.673], [0.554, 3.156, 19.125], [9.426, 0.484, 17.91], [9.344, 4.553, 19.621], [7.543, 5.918, 21.463], [5.891, 2.087, 18.812], [2.298, 1.982, 19.503], [0.546, 3.389, 21.273], [4.127, 4.523, 17.726], [5.787, 9.742, 19.545], [2.26, 5.767, 17.827], [0.578, 8.356, 19.178], [2.261, 0.568, 18.032], [2.295, 0.988, 23.28], [2.293, 3.428, 23.231], [3.054, 0.135, 12.282], [7.46, 3.202, 19.217], [9.288, 0.989, 23.28], [2.295, 6.239, 23.281], [4.131, 7.098, 17.379], [2.755, 5.59, 15.79], [5.834, 5.826, 17.98], [0.485, 6.979, 17.534], [5.792, 8.679, 23.228], [7.544, 0.671, 21.454], [4.043, 5.917, 21.461], [3.7, 9.714, 17.515], [9.291, -0.447, 21.754], [4.087, 3.049, 19.095], [5.792, 6.236, 23.28], [9.293, 6.239, 23.279], [4.049, 8.642, 21.268], [4.04, 3.39, 21.272], [2.293, -0.447, 21.753], [2.253, 9.785, 19.648], [9.148, 2.051, 19.136], [0.542, 0.666, 21.47], [4.08, 8.513, 19.098], [4.045, 7.387, 22.853], [9.369, 9.849, 19.638], [2.293, 8.68, 23.222], [7.543, 2.137, 22.849], [4.012, 7.096, 15.328], [3.64, 1.904, 17.345], [7.543, 3.395, 21.267], [5.798, 0.986, 23.278], [7.542, 7.387, 22.854], [9.292, 3.43, 23.224], [5.795, -0.45, 21.752], [2.218, 4.518, 19.494], [0.618, 1.766, 17.531], [9.221, 5.857, 18.027], [7.488, 8.519, 19.146], [7.891, 9.713, 17.544], [0.543, 2.138, 22.857], [2.353, 7.262, 19.228], [2.294, 4.8, 21.758], [9.288, 8.68, 23.225], [9.315, 7.317, 19.43], [7.525, 7.027, 17.727], [2.378, 9.208, 10.631], [4.876, 0.929, 12.56], [8.693, 1.909, 13.734], [-0.477, 8.226, 15.649], [6.859, 2.966, 13.431], [3.866, 3.417, 15.521], [5.934, 5.931, 15.758], [5.739, 0.441, 16.862], [10.102, 0.027, 14.917], [7.488, 7.548, 14.358], [8.463, 1.596, 16.327], [5.707, 7.249, 19.379], [7.487, -0.359, 14.813], [5.219, 8.799, 14.985], [0.909, 0.819, 13.095], [9.955, 3.65, 15.448], [5.467, 1.832, 14.538]]}, "run_times": ["melt and quench of 2 cells with the learned potential PET-MAD, 64 runs (161 atoms): 3,834 to 8,552 s each on 4 vCPUs (AMD EPYC).", "r²SCAN relaxation, 128 runs (161 atoms): 103 to 1,333 s each on 16 vCPUs (AMD EPYC, Intel Xeon).", "HSE06 single point, 4 runs (161 atoms): 414 to 574 s each on 16 vCPUs (AMD EPYC)."]}